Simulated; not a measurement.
{"material": "GaN with Mg on 12.5% of the cation sites and Mo on 4.17% of the cation sites, stress-free", "wanted": "its permittivity, stiffness and piezoelectric constants", "series": ["GaN with 3n Mg on cation sites and n Mo on cation sites, in a cell of 48 formula units, stress-free: the number n changes"], "method": "Plane-wave PAW DFT in our DFT code, at 0 K, in a neutral periodic cell of 48 formula units, Ga40Mg6Mo2N48, with a smooth cutoff centred at 570 eV (510 in HSE06). Structures were searched with the learned potential PET-MAD, and relaxed on the forces of r²SCAN+rVV10. The cations are in one fixed quasi-random arrangement. The cell's a and c are relaxed, and it keeps its hexagonal shape. Values in r²SCAN, PBEsol, LDA and HSE06 are each relaxed again in that functional, on its own lattice. Gaps are between the last filled and the first empty level on four k-points that include Γ, after a search for lower electronic states. Optical permittivities and Born charges are by perturbation theory, on k-points that our DFT code refines. The ions' harmonic response, the stiffness and the Berry phases are by finite differences on a shifted 2×2×2 k-mesh, and in HSE06 on those four points.", "definitions": "Permittivities are relative and at fixed strain, stiffnesses are at fixed field, and piezoelectric constants are the proper ones. All are those of one domain, with no part from moving walls, hopping defects or a change of phase. Axis 3 is c, from a cation to the anion that it bonds along c, and the tensors are averaged about it. d33f = e33/C33 and e31f = e31 − e33·C13/C33 are a clamped film's, kt² = e33²/(e33² + ε₀·ε33·C33), and the sound speed is the longitudinal one at open circuit. The effective polar frequency is that at which one vibration with all the Born charges' strength would give the ions' part of the permittivity. The shifts are means along axis 3, for a field or a strain along it, and linearity is tested only there. Coordinations are Hoppe's effective ones.", "known_errors": ["Mean errors of r²SCAN+rVV10 against measurements at room temperature, with marks that were set beforehand: undoped wurtzites' stiffness, 5% on 15 values (mark 10%); undoped wurtzites' piezoelectric constants, 17% on 6 values (mark 20%); undoped wurtzites' static permittivity, 8% on 5 values (mark 15%); d33 in wurtzite alloys other than AlScN, 57% on 4 values (mark 30%), which misses; their gain in d33, 37% on 6 changes with doping (mark 50%); wurtzites' optical permittivity, 12% on 11 values (mark 10%) and 37% on 5 changes with doping (mark 50%), which misses.", "For GaN alone, the sizes were off by these amounts: static permittivity +0 to +1% (2 values); stiffness −2 to +5% (5 values); optical permittivity +1% (1 value).", "Most alloys' measured values are films' or resonators', and laboratories differ by up to about half, so that error may not all be the method's. Strained films, GaN's piezoelectric constants and hosts other than AlN, GaN and ZnO weren't checked against measurements.", "Against denser k-meshes, in three alloys, the semilocal permittivities, stiffnesses and e33 moved by 0.2% at most, and the shears' e by under 2%.", "In 8 polar cells VASP, along our DFT code's patterns of shifts, differed on average by 12.6% in the ions' part of ε33, 1.2% in e33 and 0.3% in C33.", "In 12 nitride alloys, the standard deviation between two or three quasi-random arrangements was 0 to 8% in e33, 1 to 12% in d33f and 0 to 5% in ε33."], "phases": {"wurtzite": {"static_permittivity_33": {"r²SCAN+rVV10": 12.56, "r²SCAN": 12.7, "PBEsol": 13.51, "LDA": 13.01, "HSE06": 12.42}, "static_permittivity_11": {"r²SCAN+rVV10": 10.71, "r²SCAN": 10.8, "PBEsol": 11.48, "LDA": 11.07, "HSE06": 10.44}, "optical_permittivity_33": {"r²SCAN+rVV10": 6.07, "r²SCAN": 6.04, "PBEsol": 6.71, "LDA": 6.58, "HSE06": 5.51}, "optical_permittivity_11": {"r²SCAN+rVV10": 5.77, "r²SCAN": 5.74, "PBEsol": 6.35, "LDA": 6.21, "HSE06": 5.3}, "e33_C_per_m2": {"r²SCAN+rVV10": 0.99, "r²SCAN": 0.9, "PBEsol": 0.96, "LDA": 1.05, "HSE06": 0.9}, "e31_C_per_m2": {"r²SCAN+rVV10": -0.42, "r²SCAN": -0.39, "PBEsol": -0.42, "LDA": -0.46, "HSE06": -0.38}, "e15_C_per_m2": {"r²SCAN+rVV10": -0.26, "r²SCAN": -0.23, "PBEsol": -0.25, "LDA": -0.28, "HSE06": -0.24}, "d33_pm_per_V": {"r²SCAN+rVV10": 4.1, "r²SCAN": 3.8, "PBEsol": 4.3, "LDA": 4.5, "HSE06": 3.7}, "d31_pm_per_V": {"r²SCAN+rVV10": -1.8, "r²SCAN": -1.7, "PBEsol": -2.0, "LDA": -2.0, "HSE06": -1.6}, "d15_pm_per_V": {"r²SCAN+rVV10": -3.1, "r²SCAN": -2.7, "PBEsol": -3.2, "LDA": -3.4, "HSE06": -2.7}, "d33f_pm_per_V": {"r²SCAN+rVV10": 3.03, "r²SCAN": 2.79, "PBEsol": 3.14, "LDA": 3.22, "HSE06": 2.78}, "e31f_C_per_m2": {"r²SCAN+rVV10": -0.72, "r²SCAN": -0.65, "PBEsol": -0.71, "LDA": -0.79, "HSE06": -0.64}, "thickness_coupling_kt2_percent": {"r²SCAN+rVV10": 2.6, "r²SCAN": 2.2, "PBEsol": 2.5, "LDA": 2.9, "HSE06": 2.2}, "C33_GPa": {"r²SCAN+rVV10": 326, "r²SCAN": 322, "PBEsol": 306, "LDA": 327, "HSE06": 324}, "C11_GPa": {"r²SCAN+rVV10": 320, "r²SCAN": 317, "PBEsol": 301, "LDA": 320, "HSE06": 322}, "C12_GPa": {"r²SCAN+rVV10": 129, "r²SCAN": 125, "PBEsol": 121, "LDA": 131, "HSE06": 125}, "C13_GPa": {"r²SCAN+rVV10": 98, "r²SCAN": 94, "PBEsol": 93, "LDA": 101, "HSE06": 95}, "C44_GPa": {"r²SCAN+rVV10": 85, "r²SCAN": 86, "PBEsol": 79, "LDA": 83, "HSE06": 88}, "sound_speed_along_c_km_per_s": {"r²SCAN+rVV10": 7.68, "r²SCAN": 7.65, "PBEsol": 7.47, "LDA": 7.62, "HSE06": 7.67}, "gap_eV": {"r²SCAN+rVV10": 1.14, "r²SCAN": 1.17, "PBEsol": 0.93, "LDA": 0.88, "HSE06": 2.1}, "lattice_constants_A": {"r²SCAN+rVV10": [3.214, 5.189], "r²SCAN": [3.221, 5.201], "PBEsol": [3.22, 5.2], "LDA": [3.189, 5.153], "HSE06": [3.221, 5.195]}, "what_explains_them_in_r²SCAN+rVV10": {"c_over_a": 1.615, "mean_u": 0.379, "least_and_most_buckling_of_a_column_A": [0.53, 0.69], "volume_per_cation_site_A3": 23.21, "density_g_per_cm3": 5.662, "by_element": {"Ga": {"coordination": 3.9, "bond_A": 1.943, "bader_charge_e": 1.66, "born_charge_11_33_e": [2.69, 2.8], "shift_against_N_pm_per_MV_per_cm": 0.29, "shift_against_N_pm_per_percent_of_strain": 0.85}, "Mg": {"coordination": 3.9, "bond_A": 2.047, "bader_charge_e": 1.7, "born_charge_11_33_e": [1.88, 2.11], "shift_against_N_pm_per_MV_per_cm": 0.33, "shift_against_N_pm_per_percent_of_strain": 1.36}, "Mo": {"coordination": 3.9, "bond_A": 1.87, "bader_charge_e": 2.26, "born_charge_11_33_e": [3.36, 4.31], "shift_against_N_pm_per_MV_per_cm": 0.12, "shift_against_N_pm_per_percent_of_strain": 1.46}, "N": {"coordination": 3.9, "bond_A": 1.951, "bader_charge_e": -1.69, "born_charge_11_33_e": [-2.62, -2.78]}}, "effective_polar_frequency_11_33_per_cm": [517, 478], "ions'_part_of_the_permittivity_33": {"linear": 6.49, "between fields of ±1 MV/cm": 6.49}, "with_the_ions_clamped": {"e33_C_per_m2": -0.8, "C33_GPa": 426}, "ions'_part_of_e33_C_per_m2": {"linear": 1.79, "between strains of ±0.5%": 1.79}}}}, "changes": {"from": "GaN, stress-free", "the wurtzite phase's static permittivity along c": {"r²SCAN+rVV10": 2.02, "r²SCAN": 2.07, "PBEsol": 2.32, "LDA": 2.31, "HSE06": 2.14, "methods_agree_on_the_sign": "yes"}, "the wurtzite phase's e33, in C/m²": {"r²SCAN+rVV10": 0.2, "r²SCAN": 0.17, "PBEsol": 0.21, "LDA": 0.24, "HSE06": 0.13, "methods_agree_on_the_sign": "yes"}, "the wurtzite phase's d33 with its plane clamped, in pm/V": {"r²SCAN+rVV10": 1.07, "r²SCAN": 0.97, "PBEsol": 1.18, "LDA": 1.24, "HSE06": 0.86, "methods_agree_on_the_sign": "yes"}, "the wurtzite phase's thickness coupling kt², in %": {"r²SCAN+rVV10": 1.0, "r²SCAN": 0.8, "PBEsol": 1.0, "LDA": 1.2, "HSE06": 0.6, "methods_agree_on_the_sign": "yes"}, "the wurtzite phase's C33, in GPa": {"r²SCAN+rVV10": -78, "r²SCAN": -77, "PBEsol": -76, "LDA": -82, "HSE06": -77, "methods_agree_on_the_sign": "yes"}}, "r²SCAN+rVV10_structure_of_the_wurtzite_phase": {"cell_A": [[9.642, 0.0, 0.0], [0.0, 11.134, 0.0], [0.0, 0.0, 10.378]], "fractional_positions": {"Ga": "0.0069 0.0030 0.0043; 0.1650 0.2519 0.0038; 0.9992 0.1658 0.2528; 0.1638 0.4164 0.2520; 0.0010 0.9993 0.4985; 0.1651 0.2521 0.4973; 0.0000 0.1657 0.7497; 0.1596 0.4123 0.7526; 0.0021 0.5029 0.0032; 0.1672 0.7493 0.0041; 0.0041 0.6674 0.2496; 0.1644 0.9137 0.2527; 0.9995 0.5005 0.4978; 0.1663 0.7522 0.4996; 0.0022 0.6697 0.7497; 0.1659 0.9155 0.7490; 0.3256 0.0024 0.0048; 0.4932 0.2480 0.0065; 0.3294 0.1680 0.2536; 0.5009 0.4173 0.2495; 0.4993 0.2498 0.4879; 0.3254 0.1620 0.7515; 0.3244 0.5041 0.0083; 0.4969 0.7397 0.0067; 0.4891 0.9106 0.2539; 0.5009 0.7506 0.5000; 0.4989 0.9181 0.7410; 0.8412 0.2540 0.0057; 0.6693 0.1745 0.2520; 0.6673 0.9978 0.4950; 0.8352 0.2523 0.4989; 0.6734 0.1648 0.7442; 0.8400 0.4166 0.7506; 0.6726 0.5019 0.0059; 0.8360 0.7422 0.0057; 0.8448 0.9101 0.2528; 0.6688 0.5008 0.4895; 0.8334 0.7468 0.4981; 0.6670 0.6763 0.7507; 0.8359 0.9155 0.7404", "Mg": "0.3318 0.9993 0.4976; 0.3328 0.6673 0.2533; 0.3326 0.5003 0.4890; 0.3322 0.6720 0.7428; 0.8344 0.4188 0.2511; 0.6648 0.6672 0.2506", "Mo": "0.5016 0.4131 0.7487; 0.6677 0.9999 0.9970", "N": "0.9997 0.0019 0.1886; 0.1635 0.2481 0.1892; 0.9982 0.1656 0.4409; 0.1571 0.4135 0.4384; 0.9988 0.0020 0.6900; 0.1652 0.2490 0.6892; 0.0001 0.1666 0.9382; 0.1659 0.4158 0.9383; 0.0071 0.5043 0.1857; 0.1611 0.7550 0.1869; 0.9991 0.6659 0.4389; 0.1575 0.9157 0.4365; 0.0018 0.5018 0.6903; 0.1570 0.7558 0.6874; 0.0000 0.6675 0.9370; 0.1660 0.9172 0.9391; 0.3310 0.0030 0.1902; 0.4999 0.2457 0.1892; 0.3321 0.1743 0.4386; 0.5091 0.4126 0.4385; 0.3333 0.0005 0.6978; 0.5015 0.2495 0.6925; 0.3320 0.1678 0.9399; 0.4993 0.4126 0.9310; 0.3326 0.4887 0.1900; 0.5002 0.7588 0.1838; 0.3336 0.6748 0.4511; 0.5086 0.9163 0.4357; 0.3425 0.4837 0.6991; 0.5087 0.7570 0.6903; 0.3322 0.6647 0.9419; 0.5063 0.9232 0.9421; 0.6690 0.0015 0.1738; 0.8345 0.2425 0.1876; 0.6687 0.1650 0.4390; 0.8334 0.4165 0.4506; 0.6687 0.0020 0.6888; 0.8339 0.2510 0.6911; 0.6658 0.1638 0.9397; 0.8343 0.4161 0.9378; 0.6589 0.4951 0.1835; 0.8399 0.7528 0.1871; 0.6676 0.6656 0.4493; 0.8335 0.9163 0.4387; 0.6611 0.4987 0.6969; 0.8347 0.7504 0.6899; 0.6680 0.6663 0.9379; 0.8289 0.9196 0.9391"}}, "run_times": ["one phase's search with PET-MAD, and its r²SCAN+rVV10 relaxations in our DFT code, 2 runs (96 atoms): 144 to 272 s each on 4 vCPUs (AMD EPYC).", "r²SCAN+rVV10 relaxations and responses to fields and strains, for 1 phase, in our DFT code (96 atoms): 2,932 s on 16 vCPUs (AMD EPYC).", "the phases relaxed again in r²SCAN, in our DFT code, with steps from PET-MAD (96 atoms): 107 s on 8 vCPUs (Intel Xeon).", "r²SCAN relaxations and responses to fields and strains, for 1 phase, in our DFT code (96 atoms): 2,924 s on 16 vCPUs (AMD EPYC).", "the phases relaxed again in PBEsol, in our DFT code, with steps from PET-MAD (96 atoms): 38 s on 8 vCPUs (AMD EPYC).", "PBEsol relaxations and responses to fields and strains, for 1 phase, in our DFT code (96 atoms): 2,238 s on 16 vCPUs (Intel Xeon 6975P-C).", "the phases relaxed again in LDA, in our DFT code, with steps from PET-MAD (96 atoms): 102 s on 8 vCPUs (Intel Xeon).", "LDA relaxations and responses to fields and strains, for 1 phase, in our DFT code (96 atoms): 3,035 s on 16 vCPUs (AMD EPYC).", "HSE06 relaxations and responses to fields and strains, for 1 phase, in our DFT code (96 atoms): 7,768 s on 16 vCPUs (AMD EPYC)."]}